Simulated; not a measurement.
{"formula": "CaBiIrO6", "space_group": "P-31c", "property": "dielectric response", "method": {"name": "PBEsol+U (U = 2.5 eV on Ir) perturbation theory, at 0 K", "program": "dft", "known_error": "In our tests of PBEsol on magnetic insulators, nearly all with a U, the electronic permittivity was typically 17% above the measured one (17 crystals, whose mean errors ran from 5 to 40%), and the static one typically 15% off, mostly too high, and at worst by about 43% (19, many measured at room temperature), but no tested crystal had a moment on a 4d or 5d metal."}, "notes": ["HSE06, or a U, can also open a gap in a crystal that is really a metal, and an insulator's response then doesn't apply to it.", "The remaining notes are on the crystal's structure and ground state.", "Without a U, r²SCAN can turn an insulating oxide or halide with moments into a metal.", "The magnetic orders were compared without spin–orbit coupling, which is strong on Ir, and can change which is lowest.", "r²SCAN can give a metal moments that are too large, or that the real one lacks, and can choose the wrong order."], "caution": "Some of these results are doubtful; see the notes after them.", "values": {"static_permittivity": null, "electronic_permittivity": null, "ionic_permittivity": null, "refractive_index": null, "principal_refractive_indices": null, "birefringence": null, "reflectance_below_the_gap": null, "electronic_polarisability_Å3_per_formula_unit": null, "static_permittivity_tensor": null, "electronic_permittivity_tensor": null, "born_charges_e": null, "infrared_active_frequencies_cm-1": null, "permittivity_that_each_adds": null, "other_optical_frequencies_cm-1": null, "highest_polar_longitudinal_frequency_cm-1": null}, "structure": {"cell": {"a": 5.536, "c": 8.996}, "sites": [["Ca", "2c", "1/3", "2/3", 0.25], ["Bi", "2b", 0, 0, 0], ["Ir", "2d", "2/3", "1/3", 0.25], ["O", "12i", 0.0494, 0.3801, 0.6293]], "relaxed_in": "r²SCAN", "starting_structure": "a calculated one from the Alexandria database"}, "ground_state": {"method": "r²SCAN", "program": "dft", "energy_above_hull_meV_per_atom": 101, "magnetic_order": "antiferromagnetic"}, "notes_on_the_results": {"notes": ["No permittivity is given. In r²SCAN the gap is under 0.3 eV, so the crystal was relaxed again in PBEsol+U, with a U of 2.5 eV on Ir. These results are for that crystal, and the structure that is given is the one from which it began. The new cell is 1.4% smaller. In PBEsol+U the crystal has no gap, so it screens a steady field completely.", "The crystal has no gap in r²SCAN, and a separate run found one of 0.15 eV in HSE06. Spin–orbit coupling, which is left out, may narrow or close this gap. In our tests on 266 insulators with bismuth, it took 0.45 eV off the gap in the median, and up to 1.7.", "The remaining notes are on the crystal's structure and ground state.", "In its magnetic order, a distortion shifts atoms by up to 0.01 Å, which is averaged out in the structure that is given."]}, "run_times": {"this_property": ["PBEsol+U single point, 6 runs (36 atoms, 24 k-points, spin-polarised): 42 to 68 s each on 4 vCPUs (Intel Xeon), summing to 5.0 min.", "PBEsol+U single point (36 atoms, 192 k-points, spin-polarised): 52 s on 16 vCPUs (Intel Xeon).", "PBEsol+U search for the lowest filling of the orbitals (36 atoms, 6 k-points, spin-polarised, light settings): 56 s on 4 vCPUs (Intel Xeon).", "PBEsol+U relaxation (36 atoms, 90 k-points, spin-polarised, 5 steps): 42 s on 16 vCPUs (Intel Xeon).", "PBEsol+U single point with band energies (36 atoms, 192 k-points, bands at 174 k-points, spin-polarised): 2.3 min on 16 vCPUs (Intel Xeon).", "Together these used 85 vCPU-minutes."]}}